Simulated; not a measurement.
{"material": "amorphous Si₆₅Al₁₈B₁₇ oxynitride with 64% N", "nominal_atomic_percent": {"Al": 7.55, "B": 7.14, "N": 37.14, "O": 20.89, "Si": 27.28}, "how_its_cells_were_made": "The learned potential PET-MAD-S 1.6 cooled 6 melts of about 100 atoms (starting temperature 4100 to 4300 K) at 110 to 120 K/ps, with its pressure corrected to DFT's, to 45% of their starting temperature, and then to 300 K in a few ps. VASP, in r²SCAN+rVV10 without spin, then relaxed each glass's atoms and volume at 0 K. Springs kept the hot anions from pairing. So fast a quench leaves more disorder than a real glass has, and the composition may really crystallise or unmix.", "cell": "Number 2 of 6. One cell's values scatter about the glass's.", "atoms_in_the_cell": {"Al": 7, "B": 7, "N": 36, "O": 21, "Si": 27}, "structure": {"method": "A learned potential's quench, last relaxed in r²SCAN+rVV10 by our DFT code.", "cubic_cell_side_angstrom": 10.203, "positions_angstrom": {"Al": [[3.92, 3.58, 1.73], [8.15, 2.7, 9.43], [2.82, 1.87, 10.06], [5.62, 0.63, 6.53], [3.53, 8.1, 5.36], [9.01, 2.99, 6.38], [5.6, 3.57, 9.63]], "B": [[8.47, 8.82, 3.15], [7.75, 9.44, 0.54], [6.46, 2.86, 2.04], [9.63, 2.14, 1.37], [9.95, 5.96, 6.9], [7.44, 1.89, 4.23], [8.96, 5.28, 0.71]], "N": [[8.63, 6.32, 7.45], [6.24, 0.98, 4.35], [0.24, 3.19, 2.05], [1.3, 6.85, 3.4], [6.44, 6.86, 5.93], [2.05, 9.22, 5.46], [5.96, 4.02, 1.25], [1.79, 1.19, 8.71], [0.41, 7.13, 6.19], [5.62, 1.6, 1.79], [8.45, 9.24, 1.79], [4.91, 4.65, 5.72], [0.25, 0.93, 1.37], [5.08, 7.86, 8.42], [10.14, 4.55, 6.76], [10.12, 9.87, 7.23], [4.01, 6.7, 3.9], [3.42, 6.75, 6.58], [6.39, 5.52, 3.5], [8.97, 1.79, 8.0], [8.89, 5.89, 4.49], [3.96, 0.43, 9.91], [8.76, 9.7, 9.7], [2.22, 4.67, 5.03], [5.15, 9.03, 5.64], [5.49, 6.88, 1.19], [7.06, 9.66, 7.28], [7.34, 2.99, 3.24], [6.39, 4.52, 8.24], [3.83, 3.47, 9.93], [2.55, 4.81, 2.1], [2.67, 4.11, 7.44], [7.55, 4.28, 5.75], [8.56, 4.53, 9.74], [6.34, 9.4, 0.24], [2.35, 8.66, 8.12]], "O": [[4.04, 0.54, 7.25], [6.38, 1.94, 9.53], [8.47, 1.88, 5.1], [8.41, 2.18, 0.85], [8.05, 5.71, 1.65], [0.77, 2.28, 6.36], [5.07, 8.96, 2.94], [3.06, 6.1, 9.2], [9.67, 8.47, 3.75], [2.69, 2.07, 1.64], [3.74, 0.67, 4.07], [5.98, 2.31, 6.77], [1.32, 1.46, 3.95], [7.41, 8.73, 3.99], [4.38, 3.13, 3.41], [0.03, 5.68, 1.04], [3.08, 7.69, 1.55], [1.39, 4.02, 9.91], [1.98, 9.51, 2.84], [7.26, 6.92, 9.53], [0.7, 8.41, 0.93]], "Si": [[5.53, 0.72, 0.26], [3.11, 0.04, 8.44], [7.91, 6.03, 5.95], [5.94, 7.8, 9.93], [1.1, 8.67, 6.8], [1.39, 3.84, 6.32], [2.74, 4.5, 9.1], [2.46, 5.59, 3.6], [10.17, 7.06, 4.46], [0.48, 1.25, 7.68], [3.44, 7.33, 8.17], [5.42, 5.99, 4.78], [7.7, 5.57, 8.71], [2.21, 0.12, 4.22], [6.1, 3.88, 6.65], [1.64, 8.07, 2.2], [1.08, 4.47, 1.27], [9.85, 9.63, 0.84], [3.39, 5.1, 6.25], [4.45, 7.57, 2.36], [6.06, 8.27, 6.94], [8.56, 10.13, 8.0], [4.87, 1.61, 3.4], [7.74, 4.56, 3.99], [6.0, 9.45, 4.2], [6.44, 5.59, 1.8], [1.26, 1.84, 2.39]]}}, "density": {"method": "The volume that VASP's r²SCAN+rVV10 gave after the learned potential's quench.", "known_error": "It was 4% from the measured density (root mean square) in 45 oxide glasses and dense films.", "g_per_cm3": 2.91}, "thermal_conductivity": {"method": "Calculated by the harmonic theory of Allen and Feldman, in r²SCAN+rVV10 without spin, by our plane-wave PAW DFT code. That relaxed the cell's atoms again at its volume, to 0.003 eV/Å, and found its force constants by perturbation theory, at 500 eV and Γ. They were interpolated to 4×4×4 wavevectors, with the long-ranged forces of the Born charges. A mode's diffusivity sums its couplings to the others by the heat flux, and we gave that sum's delta function a Gaussian's standard deviation of 1.9 meV, which is four spacings of the lower half of the modes. The modes have Bose–Einstein statistics, and the structure is frozen at every temperature. Anharmonicity, the long free paths of sound waves, any electrons' heat and a film's interfaces are left out.", "known_error": "It usually reads low, and it failed its check on films. For about 55 bulk oxide glasses at room temperature, it gave a median 0.8 of the measured value, and 0.65 to 1.1 for eight in ten. About a quarter of those were measured as diffusivities, which we multiplied by our own heat capacities. For 19 oxide and nitride films the median was 0.8 too, but that range was 0.5 to 1.6, and it predicted the changes between one laboratory's films no better than assuming none. In–Zn and In–Ga–Zn oxides read 0.45 to 0.75, and no oxide of Hf or Zr could be checked. Other temperatures are nearly unchecked, and the cold values can be much lower still, as Si₃N₄'s was at 100 K.", "cautions": ["Some of these results are doubtful; see the notes after them."], "at_300_k_w_per_m_k": 1.21, "along_x_y_and_z_at_300_k_w_per_m_k": [1.31, 1.15, 1.16], "by_temperature_w_per_m_k": {"100 K": 0.447, "150 K": 0.718, "200 K": 0.93, "250 K": 1.09, "300 K": 1.21, "400 K": 1.37, "500 K": 1.47, "600 K": 1.54}, "notes_on_the_results": {"cautions": ["In this cell, halving or doubling the Gaussian changes the value at 100 K by 13%."]}}, "dielectric_response": {"method": "Perturbation theory in r²SCAN+rVV10 by our DFT code, on a shifted 2×2×2 mesh, with the ions' part from the harmonic modes at Γ. One soft mode can dominate that part in a cell.", "known_error": "These weren't themselves checked against measurements. In 356 oxide cells both constants were a median 2% above those of a method in VASP, whose static constant erred by about 25% against measured oxides. That one was 1.6 to 1.8 times too high for five of nine films with much La or Zr, and only 0.4 to 0.6 of the four highest measured constants, those of Nb₂O₅, SrTa₂O₆, LaLuO₃ and a bismuth borate.", "electronic_dielectric_constant": 3.51, "static_dielectric_constant": 7.41, "mean_born_charges_e": {"Al": 2.81, "B": 2.15, "N": -2.3, "O": -1.91, "Si": 3.26}}, "run_times": ["r²SCAN+rVV10 relaxation, perturbation theory with a field and Allen–Feldman sums in our DFT code (98 atoms): 358 s on 16 vCPUs (AMD EPYC)."]}